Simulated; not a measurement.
{"material": "I4/mmm TiGa₃(101) on P6/mmm SrPd₅(0001)", "family": "joints between two conductors", "design": {"substrate": "SrPd5", "film": "TiGa3", "fit": 1}, "method": "One abrupt interface between two stoichiometric slabs in vacuum, at 0 K, with the film strained to the substrate. Each crystal was relaxed beforehand in r²SCAN+rVV10 in VASP. The learned potential PET-MAD ranked its faces and endings, and with D3 chose the arrangement, and but for a ferromagnet set the film's thinning and inner displacements and each slab's far face, which DFT holds as they are. r²SCAN+rVV10 in our DFT code (PAW, 480 eV, dipole correction) relaxed up to 6 Å on each side of the interface, and the same atoms of each slab alone, for up to three pairs of endings. The values are those of the pair with the highest work of separation less what its two cuts cost in the potential.", "check_against_measurements": {"summary": "The works were compared with published values for 30 pairs. The 6 pairs of solid elements, whose values rest on estimated surface energies, were 0.27 J/m² off (root mean square), but the 24 of a metal on a carbide, nitride or boride, mostly measured as liquid drops and then raised by 28% (the median by which the solid metals' calculated surface energies exceed their liquids' measured surface tensions), were 1.3 J/m² too high on average, and their differences hardly beat predicting none (1.15 against 1.26 J/m²). The work functions of 41 faces, nearly all of elements, were 0.31 eV off, and 0.11 eV too low on average. Works between other compounds, and the distance, are unchecked. About a fifth of the library was added after this comparison: most of its magnets, ordered alloys and semimetals, every crystal of over 24 atoms, and those with Pr, Nd or a noble gas.", "properties": {"work of separation": {"bar": "missed, with an error in a change of 1.18 J/m², against a bar of 0.45 and 1.44 for predicting no change", "least_change_taken_as_resolved": "1.45 J/m²"}, "contact potential": {"bar": "missed, with an error in a change of 0.41 eV, against a bar of 0.30 and 0.82 for predicting no change", "least_change_taken_as_resolved": "0.45 eV"}}}, "warnings": ["Nothing tests whether the two crystals would react, or whether this interface could be grown. Other faces, endings or oxygen contents can give very different values."], "caution": "Some of these results are doubtful; see the notes after them.", "substrate": {"formula": "SrPd5", "space_group": "P6/mmm", "lattice_lengths_A": [5.387, 5.387, 4.39], "face": "(0001)", "cells_in_the_ending": 1, "outer_planes_before_relaxing": "Pd₃, SrPd₂ at 2.2 Å", "bare_work_function_eV": 5.09}, "film": {"formula": "TiGa3", "space_group": "I4/mmm", "lattice_lengths_A": [3.751, 3.751, 8.709], "face": "(101)", "cells_in_the_ending": 1, "outer_planes_before_relaxing": "Ga, Ti at 0.9 Å, Ga at 1.7 Å, Ga at 2.6 Å", "bare_work_function_eV": 4.53}, "fit": "6 cells of TiGa₃(101) on 4 of SrPd₅(0001), with [10-1] along [1-100], in 100.5 Å² and 168 atoms; the film is strained by −1.6% and −4.2% in the plane and +2.5% along its normal", "values": {"work_of_separation_J_per_m2": 4.2, "shortest_distance_across_A": 2.4, "contact_potential_eV": -0.56}, "standard_errors": {}, "definitions": {"work_of_separation_J_per_m2": "The energy to part the interface into two relaxed slabs, with the film still strained.", "shortest_distance_across_A": "The shortest distance between an atom of the substrate and one of the film.", "contact_potential_eV": "The film's work function less the substrate's, on the bare faces that join."}, "search": ["the learned potential PET-MAD, with D3's dispersion, relaxed 32 placings of 4 pairs of endings, and has a work of separation of 4.28 J/m² for this one", "SrPd₅ ends, before relaxing and in one cell of its face, in Pd₃, SrPd₂ at 2.2 Å", "TiGa₃ ends, before relaxing and in one cell of its face, in Ga, Ti at 0.9 Å, Ga at 1.7 Å, Ga at 2.6 Å"], "other_endings": ["in the same DFT with TiGa₃ ending in Ga, Ga at 0.9 Å, Ti at 1.7 Å, Ga at 2.6 Å, which ranks 0.34 J/m² behind: contact potential −0.82 eV and work of separation 3.85 J/m²", "in the same DFT with SrPd₅ ending in SrPd₂, Pd₃ at 2.2 Å, which ranks 1.13 J/m² behind: contact potential +0.61 eV and work of separation 3.06 J/m²"], "bonding": "shortest distance across 2.40 Å (Ga–Pd, the film's atom first); contacts within 1.17 times their covalent radii and 0.7 Å of both atoms' shortest: Ga–Pd 33.8 per nm² at 2.40–2.97 Å, Ti–Pd 15.9 per nm² at 2.52–3.01 Å", "structure": {"cell_A": [[0.0, 9.331, 0.0], [-10.775, 0.0, 0.0], [0.0, 0.0, 40.32]], "symbols": "Sr Pd Pd Pd Pd Pd Sr Pd Pd Pd Pd Pd Sr Pd Pd Pd Pd Pd Sr Pd Pd Pd Pd Pd Sr Pd Pd Pd Pd Pd Sr Pd Pd Pd Pd Pd Sr Pd Pd Pd Pd Pd Sr Pd Pd Pd Pd Pd Sr Pd Pd Pd Pd Pd Sr Pd Pd Pd Pd Pd Sr Pd Pd Pd Pd Pd Sr Pd Pd Pd Pd Pd Ga Ga Ti Ga Ga Ga Ti Ga Ga Ga Ti Ga Ga Ga Ti Ga Ga Ga Ti Ga Ga Ga Ti Ga Ga Ga Ti Ga Ga Ga Ti Ga Ga Ga Ti Ga Ga Ga Ti Ga Ga Ga Ti Ga Ga Ga Ti Ga Ga Ga Ti Ga Ga Ga Ti Ga Ga Ga Ti Ga Ga Ga Ti Ga Ga Ga Ti Ga Ga Ga Ti Ga Ga Ga Ti Ga Ga Ga Ti Ga Ga Ga Ti Ga Ga Ga Ti Ga Ga Ga Ti Ga Ga Ga Ti Ga", "substrate_atoms": 72, "positions_from_the_learned_potential_A": [[-5.39, 0.0, 7.73], [-5.39, 3.12, 7.43], [-2.69, 1.56, 7.42], [-1.35, 2.33, 9.64], [-5.39, 4.67, 9.63], [-4.04, 2.33, 9.63], [-5.39, 0.0, 11.88], [-5.39, 3.11, 11.81], [-2.69, 1.56, 11.81], [-1.33, 2.32, 14.02], [-5.4, 4.68, 14.04], [-4.02, 2.31, 13.99], [-5.49, 0.02, 15.93], [-5.27, 3.0, 16.23], [-2.64, 1.5, 16.25], [-0.84, 1.13, 18.37], [-5.51, 4.72, 18.25], [-3.25, 3.07, 18.34], [-8.08, 4.67, 7.73], [-8.08, 7.78, 7.43], [-5.39, 6.23, 7.42], [-4.04, 7.0, 9.64], [-8.08, 0.0, 9.63], [-6.73, 7.0, 9.63], [-8.08, 4.67, 11.88], [-8.08, 7.78, 11.81], [-5.39, 6.22, 11.81], [-4.06, 7.03, 14.0], [-8.07, 0.01, 14.04], [-6.75, 7.01, 14.01], [-7.98, 4.68, 15.94], [-8.2, 7.67, 16.23], [-5.39, 6.43, 16.27], [-4.3, 7.16, 18.75], [-7.98, 0.06, 18.24], [-7.36, 6.77, 18.61], [-0.0, 0.0, 7.73], [-10.77, 3.12, 7.43], [-8.08, 1.56, 7.42], [-6.73, 2.33, 9.64], [-10.77, 4.67, 9.63], [-9.43, 2.33, 9.63], [-0.0, 0.0, 11.88], [-10.77, 3.11, 11.81], [-8.08, 1.56, 11.81], [-6.71, 2.34, 14.01], [-0.0, 4.66, 14.02], [-9.41, 2.36, 14.0], [-10.7, 0.0, 15.69], [-10.71, 3.11, 16.29], [-8.08, 1.76, 16.26], [-6.13, 2.1, 18.6], [-9.75, 5.18, 18.54], [-9.18, 2.49, 18.74], [-2.69, 4.67, 7.73], [-2.69, 7.78, 7.43], [-10.77, 6.23, 7.42], [-9.43, 7.0, 9.64], [-2.69, 0.0, 9.63], [-1.35, 7.0, 9.63], [-2.7, 4.67, 11.88], [-2.69, 7.78, 11.81], [-10.77, 6.22, 11.81], [-9.45, 6.98, 13.99], [-2.69, 9.32, 14.02], [-1.37, 6.99, 14.02], [-2.77, 4.68, 15.69], [-2.75, 7.78, 16.31], [-0.06, 6.15, 16.25], [-10.23, 7.74, 18.33], [-3.73, 0.51, 18.53], [-1.86, 5.8, 18.38], [-2.26, 5.52, 32.9], [-4.05, 3.88, 32.22], [-2.26, 2.09, 31.29], [-2.26, 4.81, 30.35], [-4.05, 2.86, 29.52], [-4.05, 5.56, 28.62], [-2.25, 3.6, 27.76], [-2.25, 6.3, 26.88], [-4.05, 4.33, 25.99], [-2.25, 2.39, 25.09], [-2.23, 5.09, 24.23], [-4.07, 3.13, 23.34], [-4.05, 5.87, 22.5], [-2.15, 3.84, 21.64], [-0.59, 1.82, 20.8], [-3.86, 4.77, 19.99], [-4.05, 0.85, 32.9], [-5.85, 8.54, 32.22], [-4.05, 6.75, 31.29], [-4.05, 0.14, 30.35], [-5.84, 7.53, 29.52], [-5.85, 0.9, 28.62], [-4.05, 8.27, 27.76], [-4.05, 1.64, 26.88], [-5.85, 9.0, 25.99], [-4.06, 7.04, 25.12], [-4.07, 0.41, 24.31], [-5.83, 7.71, 23.33], [-5.74, 0.77, 22.32], [-3.63, 8.63, 20.98], [-2.13, 6.48, 20.81], [-5.92, 9.01, 19.5], [-5.85, 5.52, 32.9], [-7.65, 3.88, 32.22], [-5.85, 2.09, 31.29], [-5.85, 4.81, 30.35], [-7.64, 2.86, 29.52], [-7.64, 5.56, 28.62], [-5.85, 3.6, 27.76], [-5.85, 6.3, 26.88], [-7.64, 4.33, 25.99], [-5.85, 2.37, 25.07], [-5.88, 5.08, 24.22], [-7.66, 3.03, 23.34], [-7.76, 5.39, 22.29], [-5.85, 3.79, 21.55], [-4.15, 1.96, 20.62], [-7.57, 4.35, 19.5], [-7.64, 0.85, 32.9], [-9.44, 8.54, 32.22], [-7.64, 6.75, 31.29], [-7.64, 0.14, 30.35], [-9.44, 7.53, 29.52], [-9.44, 0.9, 28.62], [-7.64, 8.27, 27.76], [-7.64, 1.64, 26.88], [-9.44, 9.0, 25.99], [-7.64, 7.03, 25.06], [-7.62, 0.41, 24.23], [-9.41, 7.8, 23.34], [-9.44, 1.2, 22.5], [-7.63, 8.47, 21.55], [-5.93, 6.46, 20.74], [-9.63, 0.11, 19.99], [-9.44, 5.52, 32.9], [-0.46, 3.88, 32.22], [-9.44, 2.09, 31.29], [-9.44, 4.81, 30.35], [-0.46, 2.86, 29.52], [-0.46, 5.56, 28.62], [-9.44, 3.6, 27.76], [-9.44, 6.3, 26.88], [-0.46, 4.33, 25.99], [-9.43, 2.37, 25.12], [-9.42, 5.08, 24.31], [-0.4, 3.12, 23.35], [-0.32, 5.81, 22.48], [-9.89, 3.97, 20.96], [-7.56, 1.79, 20.73], [-0.83, 3.59, 18.48], [-0.46, 0.85, 32.9], [-2.26, 8.54, 32.22], [-0.46, 6.75, 31.29], [-0.46, 0.14, 30.35], [-2.25, 7.53, 29.52], [-2.26, 0.9, 28.62], [-0.46, 8.27, 27.76], [-0.46, 1.64, 26.88], [-2.25, 9.0, 25.99], [-0.46, 7.06, 25.09], [-0.49, 0.43, 24.23], [-2.31, 7.78, 23.36], [-2.39, 1.14, 22.48], [-0.58, 8.51, 21.62], [-9.34, 6.63, 20.62], [-1.86, 8.26, 18.55]], "relaxed_positions_A": [[-5.39, 0.0, 7.73], [-5.39, 3.12, 7.43], [-2.69, 1.56, 7.42], [-1.35, 2.33, 9.64], [-5.39, 4.67, 9.63], [-4.04, 2.33, 9.63], [-5.39, 0.0, 11.88], [-5.39, 3.11, 11.81], [-2.69, 1.56, 11.81], [-1.33, 2.33, 14.02], [-5.4, 4.69, 14.03], [-4.02, 2.31, 14.0], [-5.47, 0.07, 15.95], [-5.3, 3.05, 16.23], [-2.61, 1.47, 16.29], [-0.78, 1.15, 18.39], [-5.53, 4.79, 18.27], [-3.32, 3.07, 18.32], [-8.08, 4.67, 7.73], [-8.08, 7.78, 7.43], [-5.39, 6.23, 7.42], [-4.04, 7.0, 9.64], [-8.08, 0.0, 9.63], [-6.73, 7.0, 9.63], [-8.08, 4.67, 11.88], [-8.08, 7.78, 11.81], [-5.39, 6.22, 11.81], [-4.06, 7.03, 13.98], [-8.07, 0.03, 14.03], [-6.75, 7.02, 14.0], [-8.0, 4.73, 15.95], [-8.17, 7.72, 16.22], [-5.38, 6.48, 16.26], [-4.27, 7.2, 18.81], [-7.95, 0.13, 18.27], [-7.38, 6.83, 18.64], [-0.0, 0.0, 7.73], [-10.77, 3.12, 7.43], [-8.08, 1.56, 7.42], [-6.73, 2.33, 9.64], [-10.77, 4.67, 9.63], [-9.43, 2.33, 9.63], [-0.0, 0.0, 11.88], [-10.77, 3.11, 11.81], [-8.08, 1.56, 11.81], [-6.72, 2.35, 14.0], [-0.0, 4.66, 14.02], [-9.41, 2.37, 13.98], [-10.71, -0.0, 15.67], [-10.68, 3.1, 16.3], [-8.09, 1.81, 16.26], [-6.1, 2.17, 18.64], [-9.79, 5.17, 18.61], [-9.21, 2.54, 18.81], [-2.69, 4.67, 7.73], [-2.69, 7.78, 7.43], [-10.77, 6.23, 7.42], [-9.43, 7.0, 9.64], [-2.69, 0.0, 9.63], [-1.35, 7.0, 9.63], [-2.7, 4.67, 11.88], [-2.69, 7.78, 11.81], [-10.77, 6.22, 11.81], [-9.45, 6.98, 14.0], [-2.69, 9.32, 14.02], [-1.36, 6.99, 14.02], [-2.77, 4.66, 15.67], [-2.79, 7.77, 16.31], [-0.09, 6.13, 16.29], [-10.16, 7.73, 18.31], [-3.69, 0.51, 18.61], [-1.92, 5.82, 18.4], [-2.26, 5.47, 32.92], [-4.05, 3.83, 32.24], [-2.26, 2.04, 31.31], [-2.26, 4.76, 30.37], [-4.05, 2.82, 29.54], [-4.05, 5.52, 28.65], [-2.25, 3.56, 27.78], [-2.25, 6.26, 26.91], [-4.05, 4.29, 26.02], [-2.26, 2.34, 25.12], [-2.23, 5.04, 24.25], [-4.04, 3.07, 23.37], [-4.05, 5.79, 22.49], [-2.17, 3.81, 21.64], [-0.58, 1.86, 20.8], [-3.86, 4.74, 19.99], [-4.05, 0.8, 32.92], [-5.85, 8.5, 32.24], [-4.05, 6.71, 31.31], [-4.05, 0.09, 30.37], [-5.84, 7.48, 29.54], [-5.85, 0.85, 28.65], [-4.05, 8.22, 27.78], [-4.05, 1.59, 26.91], [-5.85, 8.95, 26.02], [-4.06, 7.01, 25.14], [-4.06, 0.37, 24.29], [-5.81, 7.71, 23.32], [-5.79, 0.94, 22.42], [-3.93, 8.5, 21.25], [-2.13, 6.52, 20.81], [-5.92, 9.06, 19.53], [-5.85, 5.47, 32.92], [-7.64, 3.83, 32.24], [-5.85, 2.04, 31.31], [-5.85, 4.76, 30.37], [-7.64, 2.82, 29.54], [-7.64, 5.52, 28.65], [-5.85, 3.56, 27.78], [-5.85, 6.26, 26.91], [-7.64, 4.29, 26.02], [-5.86, 2.34, 25.11], [-5.86, 5.04, 24.24], [-7.68, 3.05, 23.32], [-7.7, 5.6, 22.42], [-5.86, 3.81, 21.59], [-4.11, 1.93, 20.67], [-7.56, 4.39, 19.53], [-7.64, 0.8, 32.92], [-9.44, 8.5, 32.24], [-7.64, 6.71, 31.31], [-7.64, 0.09, 30.37], [-9.44, 7.48, 29.54], [-9.44, 0.85, 28.65], [-7.64, 8.22, 27.78], [-7.64, 1.59, 26.91], [-9.44, 8.95, 26.02], [-7.63, 7.01, 25.11], [-7.63, 0.37, 24.24], [-9.45, 7.73, 23.37], [-9.44, 1.12, 22.49], [-7.63, 8.48, 21.58], [-5.93, 6.47, 20.73], [-9.63, 0.08, 19.98], [-9.44, 5.47, 32.92], [-0.46, 3.83, 32.24], [-9.44, 2.04, 31.31], [-9.44, 4.76, 30.37], [-0.46, 2.82, 29.54], [-0.46, 5.52, 28.65], [-9.44, 3.56, 27.78], [-9.44, 6.26, 26.91], [-0.46, 4.29, 26.02], [-9.43, 2.35, 25.14], [-9.43, 5.04, 24.29], [-0.42, 3.05, 23.37], [-0.36, 5.63, 22.41], [-9.57, 3.83, 21.24], [-7.55, 1.81, 20.72], [-0.9, 3.61, 18.45], [-0.46, 0.8, 32.92], [-2.26, 8.5, 32.24], [-0.46, 6.71, 31.31], [-0.46, 0.09, 30.37], [-2.25, 7.48, 29.54], [-2.26, 0.85, 28.65], [-0.46, 8.22, 27.78], [-0.46, 1.59, 26.91], [-2.25, 8.95, 26.02], [-0.46, 7.0, 25.12], [-0.48, 0.38, 24.25], [-2.29, 7.71, 23.37], [-2.35, 0.96, 22.41], [-0.54, 8.47, 21.64], [-9.37, 6.6, 20.67], [-1.8, 8.28, 18.46]], "largest_force_eV_per_A": 0.021}, "notes_on_the_results": {"known_limit": "The crystals have begun to react or mix, which the values include, where atoms have lost at least half of their shortest bonds to their own crystal and are bonded to the other: 2 Ga of TiGa₃ (from Ga to Pd). Where a line on other endings gives only their values, their warnings weren't printed. Such an ending may have a field, charge in its bands, next to no gap or rearranged atoms, as about half of those in a test of junctions did.", "warnings": ["The interface has rearranged, moving an atom of Pd in SrPd₅ by 1.3 Å and an atom of Ga in TiGa₃ by 1.7 Å. The work includes that, and another search could end elsewhere."]}, "run_times": ["structure search with the learned potential PET-MAD and D3 (168 atoms): 299 s on 16 vCPUs (AMD EPYC).", "r²SCAN+rVV10 relaxation of a slab in our DFT code, 7 runs (72 to 168 atoms): 37 to 1,348 s each on 16 vCPUs (AMD EPYC, Intel Xeon).", "r²SCAN+rVV10 single point of a slab in our DFT code, 3 runs (168 atoms): 293 to 1,004 s each on 60 vCPUs (AMD EPYC).", "r²SCAN+rVV10 single point of a slab in our DFT code, 4 runs (72 to 96 atoms): 58 to 117 s each on 16 vCPUs (AMD EPYC, Intel Xeon)."]}